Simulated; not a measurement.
{"formula": "CuWO4", "space_group": "P2/c", "property": "core-level shift in X-ray photoemission", "of": {"line": "W 4f", "reference": "tungsten, in space group 229"}, "method": {"name": "r²SCAN without spin–orbit coupling, with a core electron taken out of one atom in a supercell of 96 atoms, and the valence electrons relaxed (ΔSCF). Our own script subtracts the reference crystal's result", "program": "VASP 6.6.1, with our DFT code and pydefect 0.10.1 for a charged supercell's images", "known_error": "Our only tests on magnets were ten lines of Fe, Co, Ni, NiO, Co₃Sn₂S₂, CuBi₂O₄ and VN (to which r²SCAN gives moments), of which divalent Cu's lay 1.5 eV below the measured one, and the others from 0.7 below to 0.4 above, while in ionic oxides without moments most lines were about 1 eV too high."}, "notes": ["The hole leaves the supercell charged. The screening part includes a correction of +0.33 eV for its periodic images, with the electrons' permittivity of 5.5 to 6.5 that our DFT code gives in PBEsol+U.", "Counted from the valence band's top, as the known error's measurements of such crystals are too, a shift tells as much of that top as of the atom's charge. Counted from the Fermi level, as most spectra are, the line would lie higher by up to that top's real distance from the conduction band. The top is r²SCAN's, whose error differs between kinds of state, so a small shift between two crystals with unlike tops may be the functional's.", "A positive shift is a higher binding energy than the reference's. The initial-state part is from the level's depth in the ground state, and the screening part is positive where the hole is screened less well than in the reference. Satellites, vibrations and surfaces are left out.", "The level's depth is from the crystal's own cell, and the screening part from two runs of the supercell with the same settings, with the hole and without. There the hole's atom is a species of its own, and the others may have softer PAW files.", "The reference was calculated at its measured structure.", "The remaining notes are on the crystal's structure and ground state.", "r²SCAN can choose the wrong magnetic order, or give one to a crystal that really has none."], "caution": "The crystal's structure or ground state is in some doubt; see the notes after the results.", "structure": {"cell": {"a": 4.684, "b": 5.508, "c": 5.075, "beta": 95.3}, "sites": [["Cu", "2e", 0, 0.1641, 0.25], ["W", "2f", 0.5, 0.6853, 0.25], ["O", "4g", 0.2495, 0.1089, 0.8691], ["O", "4g", 0.2804, 0.3924, 0.4205]], "relaxed_in": "r²SCAN", "starting_structure": "a calculated one from the Materials Project"}, "values": {"binding_energy_from_the_valence_band_top_eV": 33.41, "binding_energy_shift_eV": 2.01, "initial_state_part_eV": 0.87, "screening_part_eV": 1.14, "counted_from": "the valence band's top", "reference_counted_from": "the Fermi level"}, "ground_state": {"method": "r²SCAN", "program": "our DFT code", "energy_above_hull_meV_per_atom": 16, "magnetic_order": "antiferromagnetic"}, "notes_on_the_results": {"notes": ["The spins were started in the crystal's antiferromagnetic order. The reference, tungsten, is calculated with no moments allowed, so any shift includes what the moments themselves do.", "The remaining notes are on the crystal's structure and ground state.", "Another structure of this formula, a measured one (COD 2101692) in space group P-1, lies 11 meV per atom below the crystal.", "Without a U, the gap in r²SCAN of a compound with moments on an open d shell can be several times too narrow."]}, "run_times": {"this_property": ["Our DFT code, PBEsol+U DFPT permittivity and Born charges with their ground state (24 atoms, 128 k-points, further k-points of its own for the field's response, spin-polarised): 83 s on 16 vCPUs (AMD EPYC).", "pydefect, image-charge correction: 2 s on 4 vCPUs (AMD EPYC).", "Its runs, timed or not, include those on its reference."]}}